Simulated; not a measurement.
{"formula": "CuGaGeS4", "space_group": "I-4", "property": "relaxed structure and formation energy", "method": {"name": "r²SCAN", "program": "dft", "known_error": "On compounds other than oxides and halides in our tests, it missed measured formation enthalpies by 0.06 eV per atom and volumes by 1.6% on average. Its competing phases and elements may have used any of our builds. Put on one zero, their energies agreed within 0.13 meV per atom in nine of ten, but about one magnetic run in fifty ended in another state."}, "notes": ["A learned potential took the relaxation's first steps, and DFT finished it. No distortion of lower symmetry was looked for, except any that an order of spins or orbitals brings, so the crystal may be unstable against one.", "The hull is built from a list of measured and predicted phases of these elements, in the same method. Most of those were relaxed by a learned potential and then loosely by DFT, which in a few left the potential's cell as it was.", "In our tests the cohesive energies of 22 transition metals missed by 0.4 eV per atom on average, and a compound carries its elements' errors in proportion.", "Our list of phases has no other structure of this formula, so none was compared.", "r²SCAN puts Cu's and Ag's filled d levels too high, so such a compound's gap is typically 0.6 to 1.1 eV too narrow, and can close."], "values": {"formation_energy_eV_per_atom": -0.577, "energy_above_hull_meV_per_atom": 2, "cohesive_energy_eV_per_atom": 3.78, "band_gap_eV": 1.92, "gap_is_direct": true, "least_direct_gap_eV": 1.92, "density_g_per_cm3": 3.93, "volume_Å3_per_atom": 20.15, "magnetic_order": "none", "dimensions_of_bonding": 3, "is_polar": false, "nearest_neighbours_Å": {"Ge–S": 2.24, "Ga–S": 2.29, "Cu–S": 2.3}, "neighbours": {"Cu": "4 S at 2.30 Å [CuS₄ tetrahedron]", "Ga": "4 S at 2.29 Å [GaS₄ tetrahedron, angles 107 to 114°]", "Ge": "4 S at 2.24 Å [GeS₄ tetrahedron]", "S": "1 Ge at 2.24 Å, 1 Ga at 2.29 Å and 1 Cu at 2.30 Å"}, "shortest_distances_of_other_pairs_Å": {"Cu–Ga": 3.67, "Ga–Ge": 3.67, "Cu–Ge": 3.71}, "lowest_mixture_of_other_formulas": [{"formula": "CuGaS2", "space_group": "I-42d", "share_of_atoms": 0.571, "formation_energy_eV_per_atom": -0.712, "structure_is_from": "the Materials Project"}, {"formula": "GeS2", "space_group": "P2_1/c", "share_of_atoms": 0.429, "formation_energy_eV_per_atom": -0.402, "structure_is_from": "the Materials Project"}], "energy_above_that_mixture_meV_per_atom": 2}, "measured": ["Measured on CuGaGeS4 (tetragonal): density 3.88 g/cm³ (calculated from lattice parameters, X-ray)."], "structure": {"cell": {"a": 5.246, "c": 10.254}, "sites": [["Cu", "2a", 0, 0, 0], ["Ga", "2c", 0, 0.5, 0.25], ["Ge", "2b", 0, 0, 0.5], ["S", "8g", 0.2367, 0.2533, 0.6278]], "relaxed_in": "r²SCAN", "before_relaxation": {"source": "a calculated one, made by putting other elements into a structure from the Materials Project or the Crystallography Open Database and relaxing it with the learned potential PET-OMat", "space_group": "I-4", "cell": {"a": 5.293, "c": 10.33}, "sites": [["Cu", "2a", 0, 0, 0], ["Ga", "2c", 0, 0.5, 0.25], ["Ge", "2b", 0, 0, 0.5], ["S", "8g", 0.2361, 0.255, 0.6281]]}}, "notes_on_the_results": {"notes": ["Through its 4 S, Cu shares corners with 4 Ga and 4 Ge. Through its 4 S, Ga shares corners with 4 Cu and 4 Ge. Through its 4 S, Ge shares corners with 4 Cu and 4 Ga.", "The formation energy is relative to fcc Cu, α-Ga, diamond Ge and orthorhombic S₈.", "The relaxed crystal is itself among the listed phases, one built by analogy with a form of CuGaGeSe₄.", "No moments survive from a start with parallel spins.", "The band gap is direct, at Γ."]}, "run_times": {"relaxation_and_ground_state": ["r²SCAN single point, 2 runs (7 atoms): 6 s (75 k-points, spin-polarised) and 9 s (245 k-points) on 4 vCPUs (AMD EPYC).", "r²SCAN relaxation (7 atoms, 75 k-points, 5 steps): 8 s on 4 vCPUs (AMD EPYC).", "r²SCAN single point with band energies, 2 runs (7 atoms, 75 k-points): 5 s (bands at 23 k-points) and 9 s (bands at 80 k-points) on 4 vCPUs (AMD EPYC).", "Together these used 2.5 vCPU-minutes."]}}